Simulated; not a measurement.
{"formula": "K3GdF6", "space_group": "P2_1/c", "property": "the optical frequencies, with the atoms that move in each", "method": {"name": "lattice dynamics at Γ, starting from the crystal as relaxed in vdW-DF3-opt2", "program": "VASP 6.6.1", "run_in": "vdW-DF3-opt2", "as_run": ["VASP calculated the vibrations at Γ from displacements in vdW-DF3-opt2, for the relaxed crystal, in its magnetic order."], "in_general": "The harmonic frequencies at the zone centre of the primitive cell are calculated in the ground state's own method and magnetic order, for a metal or an insulator. They leave out the longitudinal shift, anharmonicity and the rest of the zone, so they can't show that a crystal is stable. Against 15 or more crystals' measurements, r²SCAN's and HSE06's highest frequency was typically 2 or 3% off, more if soft. Our DFT code gives the force constants, or VASP the forces on displaced atoms, from which our own scripts take them. The scripts impose the crystal's symmetry and the acoustic sum rule, and find the modes."}, "notes": ["VASP calculated the vibrations at Γ from displacements in vdW-DF3-opt2, for the relaxed crystal, in its magnetic order."], "structure": {"cell": {"a": 6.319, "b": 6.605, "c": 10.851, "beta": 124.07}, "sites": [["K", "2a", 0, 0, 0], ["K", "4e", 0.222, 0.0575, 0.7429], ["Gd", "2d", 0.5, 0, 0.5], ["F", "4e", 0.162, 0.1798, 0.446], ["F", "4e", 0.2483, 0.7274, 0.4211], ["F", "4e", 0.3988, 0.0662, 0.272]], "relaxed_in": "vdW-DF3-opt2", "starting_structure": "a calculated one from the Materials Project"}, "values": {"lowest_optical_vibration_at_Γ_in_cm⁻¹": 28, "highest_vibration_at_Γ_without_the_longitudinal_shift_in_cm⁻¹": 451}, "notes_on_the_results": {"notes": ["Optical vibrations at Γ in cm⁻¹, each with the element that has the largest share of its kinetic energy: 28 (47% F), 37 (52% F), 55 (61% F), 56 (78% F), 62 (58% Gd), 70 (36% Gd), 72 (83% F), 75 (66% K), 85 (65% F), 88 (56% K), 101 (56% F), 102 (61% F), 103 (69% K), 104 (86% K), 106 (48% F), 107 (62% K), 118 (56% F), 119 (54% K), 125 (54% K), 132 (58% K), 133 (40% F), 134 (69% F), 144 (43% K), 146 (53% K), 148 (75% K), 151 (58% K), 154 (51% K), 156 (56% K), 157 (60% F), 165 (47% K), 169 (53% F), 175 (75% K), 185 (73% F), 186 (70% F), 194 (85% F), 200 (50% K), 206 (98% F), 207 (53% F), 212 (77% F), 212 (86% F), 214 (99% F), 214 (52% F), 220 (89% F), 232 (72% F), 235 (99% F), 339 (86% F), 343 (85% F), 345 (85% F), 351 (100% F), 358 (83% F), 361 (100% F), 361 (100% F), 365 (84% F), 373 (82% F), 385 (99% F), 447 (100% F), 451 (100% F). In a polar crystal these are the transverse frequencies.", "Each element's frequency in cm⁻¹, if one of its atoms moved in every primitive cell, all in step, with the other atoms held, as a root mean square over sites and directions: K 138, Gd 168 and F 247. The root mean square of all the frequencies at Γ, with the three acoustic ones as zero, is 212 cm⁻¹."]}, "run_times": {"this_calculation": ["VASP, vdW-DF3-opt2 forces in one displaced cell for Γ phonons, 30 runs (20 atoms, 24 k-points, spin-polarised): 5.9 to 17 min each on 16 vCPUs, summing to 4.8 h."]}}